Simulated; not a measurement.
{"material": "Ta(110) on Y₂O₃(110) (bixbyite structure)", "family": "metal films on oxides and halides", "design": {"metal": "Ta(110)", "substrate": "Y2O3(110)"}, "interface": "Ta(110) on Y₂O₃(110) (bixbyite structure)", "metal_structure": "bcc", "model": "A clean film on a clean face, at 0 K. It is strained to a common cell with at least six of its atoms to a layer, and never to a smaller one or a multiple of that, even where the two lattices match, so it usually meets the face at many different sites. The work of adhesion is the work to part them, or twice the metal's surface energy if that is less. The contact angle follows from it by the Young–Dupré equation.", "method": "r²SCAN+rVV10 with PAW at 450 eV, in the DFT code. The learned potential PET-MAD searched for the face's reconstruction and the film's placing, and DFT relaxed the lowest that it found, with the ceramic's lower half held and the film's outer layers rigid. There is no dipole correction. Each material's crystal and surface energy, and an insulator's band edges, were calculated once beforehand, and aren't among this design's timed runs.", "check_against_measurements": {"summary": "The work of adhesion was compared with published wetting, mostly read at second hand (Harding 1970, Ogino 1973, Li 1992, Gladkikh 2015, and others). Nearly all is of liquid drops, whose works were divided by 0.78, the median ratio of the liquids' measured tensions to the calculated surface energies. On 46 pairs, changes were 0.73 J/m² off, against 0.84 for predicting none, but changes of substrate alone were no better than predicting none, and Fe, Co and Ni on silica came out about 1 J/m² too low. So the least change is supported only for a change of metal. A single contact angle, fitted to all pairs, does better, at 0.60. Pairs that reacted in the laboratory were left out, though some are allowed here, such as Ti on MgO. The angle was not scored, and the height and the barrier are unchecked. Three pairs that were found later, on Y₂O₃ and BaTiO₃, were missed by 0.4 to 0.6 J/m², and leave those figures nearly as they are. Only 16 of the listed crystals were compared, so the rest are unchecked, as are films of Sb, Bi and compounds.", "properties": {"work of adhesion": {"bar": "missed, with an error in a change of 0.73 J/m² where at most 0.45 was allowed, and 73% of signs right where 80% were needed", "least_change_taken_as_resolved": "0.8 J/m²"}}, "failed": {"a work of adhesion's change between two substrates": "an error in a change of 0.68 J/m², against a bar of 0.45 and 0.60 for predicting no change"}}, "warnings": ["To fit the cell, the film is strained by over 7% in one direction, far more than a thick film would hold. The work to part is that strained film's, while the metal's surface energy, which sets the contact angle and caps the work of adhesion, is the unstrained one."], "work_of_adhesion_J_per_m2": 1.8, "work_to_part_J_per_m2": 1.8, "work_to_part_before_sides_relax_J_per_m2": 2.97, "work_to_part_by_PET_MAD_J_per_m2": 1.61, "given_back_as_sides_relax_J_per_m2": {"film": 0.6, "ceramic": 0.57}, "contact_angle_degrees": 112, "metal_surface_energy_J_per_m2": 2.86, "ceramic_surface_energy_mean_of_both_faces_J_per_m2": 1.51, "first_layer_above_highest_ceramic_atom_angstrom": 2.26, "first_layer_to_nearest_ceramic_atom": {"Ta–O": {"least_angstrom": 2.02, "mean_angstrom": 2.9, "film_atoms": 10, "film_atoms_near_the_least": 5, "near_means_within_angstrom": 0.35}, "Ta–Y": {"least_angstrom": 3.15, "mean_angstrom": 3.25, "film_atoms": 10, "film_atoms_near_the_least": 10, "near_means_within_angstrom": 0.35}}, "in_the_top_angstrom_of_a_cell_of_the_bare_face": "6 O and 4 Y", "area_angstrom2": 79.2, "film_principal_strains": [0.0739, -0.0396], "angle_as_laid_between_film_shortest_in_plane_bond_and_face_shortest_repeat_degrees": 35.3, "k_mesh": [3, 3, 1], "electron_barrier_with_HSE06_edges_eV": 1.55, "ceramic_HSE06_gap_on_its_mesh_eV": 5.69, "barrier_range_over_the_middle_atoms_eV": 0.43, "barrier_definition": "The bulk's HSE06 conduction edge, lined up on the electrostatic potential at the slab's middle atoms, less the slab's r²SCAN+rVV10 Fermi level. The range is the span of those atoms' line-ups. That span is between single sites of a thin, relaxed slab, and isn't the mean's error. In 173 test designs the innermost atoms alone moved the mean by at most about 0.25 eV.", "bulk_HSE06_and_r2SCAN_edges_seconds_on_16_CPUs": 275, "structure_relaxed_by_PET_MAD": {"cell_angstrom": [[-3.055, 8.641, 0.0], [-9.165, 0.0, 0.0], [0.0, 0.0, 33.86]], "elements": ["O", "Y", "O", "O", "Y", "Y", "O", "O", "Y", "O", "Y", "O", "O", "O", "Y", "Y", "O", "O", "O", "Y", "O", "Y", "O", "O", "Y", "Y", "O", "O", "Y", "O", "Y", "O", "O", "O", "Y", "Y", "O", "O", "O", "Y", "O", "Y", "O", "O", "Y", "Y", "O", "O", "Y", "O", "Y", "O", "O", "O", "Y", "Y", "O", "O", "O", "Y", "O", "Y", "O", "O", "Y", "Y", "O", "O", "Y", "O", "Y", "O", "O", "O", "Y", "Y", "O", "O", "O", "Y", "Ta", "Ta", "Ta", "Ta", "Ta", "Ta", "Ta", "Ta", "Ta", "Ta", "Ta", "Ta", "Ta", "Ta", "Ta", "Ta", "Ta", "Ta", "Ta", "Ta", "Ta", "Ta", "Ta", "Ta", "Ta", "Ta", "Ta", "Ta", "Ta", "Ta", "Ta", "Ta", "Ta", "Ta", "Ta", "Ta", "Ta", "Ta", "Ta", "Ta"], "positions_angstrom": [[-3.92, 4.39, 5.5], [-7.374, 8.434, 5.7], [-6.876, 6.312, 5.565], [-9.703, 2.736, 5.732], [-4.6, 6.423, 5.876], [-7.662, 2.129, 5.909], [-5.504, 1.663, 5.784], [-2.401, 6.682, 6.081], [-1.822, 4.477, 6.059], [-5.33, 8.624, 6.123], [-4.784, 3.307, 7.224], [-8.303, 0.817, 7.447], [-8.297, 7.821, 7.514], [-7.094, 3.423, 7.501], [-7.466, 5.655, 7.609], [-1.335, 1.385, 7.526], [-9.658, 5.267, 7.75], [-5.146, 5.54, 7.792], [-2.595, 3.245, 7.749], [-10.524, 7.386, 7.859], [-2.322, 0.101, 9.156], [-7.428, 2.013, 9.287], [-5.114, 2.201, 9.238], [-2.597, 6.333, 9.424], [-4.58, 0.002, 9.524], [-1.542, 4.313, 9.504], [-9.64, 2.306, 9.548], [-7.107, 6.431, 9.734], [-4.792, 6.62, 9.734], [-9.907, 8.563, 9.817], [-1.72, 1.218, 11.097], [-9.642, 5.394, 11.198], [-7.105, 3.055, 11.22], [-2.582, 3.374, 11.29], [-10.891, 7.281, 11.364], [-4.781, 2.96, 11.364], [-5.115, 5.175, 11.445], [-3.914, 0.801, 11.519], [-3.914, 7.835, 11.528], [-7.44, 5.26, 11.606], [-6.961, 0.005, 12.948], [-10.501, 4.18, 12.991], [-0.716, 1.928, 13.03], [-6.829, 6.786, 13.194], [-7.629, 2.165, 13.251], [-4.578, 6.48, 13.222], [-2.341, 6.151, 13.329], [-5.378, 2.4, 13.5], [-4.77, 0.134, 13.458], [-8.309, 4.314, 13.607], [-10.883, 7.694, 14.836], [-5.228, 5.136, 15.017], [-2.179, 3.523, 15.019], [-4.041, 7.774, 15.091], [-1.313, 1.35, 15.094], [-7.432, 5.672, 15.112], [-3.536, 0.93, 15.18], [-8.135, 1.26, 15.33], [-8.698, 7.528, 15.318], [-4.372, 3.09, 15.344], [-8.393, 4.445, 16.779], [-4.359, 6.295, 16.773], [-11.216, 6.446, 16.69], [-5.667, 2.027, 16.934], [-1.511, 4.273, 17.04], [-7.616, 8.663, 16.963], [-6.511, 6.704, 17.116], [-0.896, 2.129, 17.199], [-7.828, 2.328, 17.314], [-3.764, 4.222, 17.357], [-7.729, 5.621, 18.621], [-3.395, 1.203, 18.312], [-3.787, 7.219, 18.996], [-8.6, 7.761, 19.014], [-4.676, 2.872, 18.792], [-10.749, 7.361, 18.625], [-8.211, 0.862, 19.067], [-9.934, 5.276, 19.082], [-6.937, 3.552, 19.109], [-1.397, 0.763, 18.841], [-16.183, 12.984, 21.628], [-14.93, 8.736, 21.635], [-13.782, 11.249, 21.581], [-13.032, 13.881, 21.107], [-12.713, 6.997, 21.075], [-11.296, 9.547, 21.152], [-10.327, 12.128, 21.093], [-8.676, 7.823, 21.074], [-17.229, 10.454, 21.745], [-15.582, 6.054, 21.633], [-17.995, 12.575, 23.722], [-16.471, 8.231, 23.749], [-15.468, 10.869, 23.787], [-14.559, 13.481, 23.704], [-13.975, 6.544, 23.736], [-13.025, 9.124, 23.658], [-12.128, 11.719, 23.66], [-10.644, 7.394, 23.532], [-9.771, 9.945, 23.706], [-8.245, 5.669, 23.647], [-16.284, 13.015, 26.03], [-14.757, 8.695, 26.03], [-13.84, 11.287, 26.03], [-12.924, 13.879, 26.03], [-12.313, 6.966, 26.03], [-11.396, 9.559, 26.03], [-10.48, 12.151, 26.03], [-8.952, 7.831, 26.03], [-17.201, 10.423, 26.03], [-15.673, 6.102, 26.03], [-17.965, 12.583, 28.36], [-16.437, 8.263, 28.36], [-15.521, 10.855, 28.36], [-14.604, 13.447, 28.36], [-13.993, 6.534, 28.36], [-13.077, 9.127, 28.36], [-12.16, 11.719, 28.36], [-10.632, 7.399, 28.36], [-9.716, 9.991, 28.36], [-8.188, 5.67, 28.36]]}, "structure_relaxed_by_DFT": {"cell_angstrom": [[-3.055, 8.641, 0.0], [-9.165, 0.0, 0.0], [0.0, 0.0, 33.86]], "elements": ["O", "Y", "O", "O", "Y", "Y", "O", "O", "Y", "O", "Y", "O", "O", "O", "Y", "Y", "O", "O", "O", "Y", "O", "Y", "O", "O", "Y", "Y", "O", "O", "Y", "O", "Y", "O", "O", "O", "Y", "Y", "O", "O", "O", "Y", "O", "Y", "O", "O", "Y", "Y", "O", "O", "Y", "O", "Y", "O", "O", "O", "Y", "Y", "O", "O", "O", "Y", "O", "Y", "O", "O", "Y", "Y", "O", "O", "Y", "O", "Y", "O", "O", "O", "Y", "Y", "O", "O", "O", "Y", "Ta", "Ta", "Ta", "Ta", "Ta", "Ta", "Ta", "Ta", "Ta", "Ta", "Ta", "Ta", "Ta", "Ta", "Ta", "Ta", "Ta", "Ta", "Ta", "Ta", "Ta", "Ta", "Ta", "Ta", "Ta", "Ta", "Ta", "Ta", "Ta", "Ta", "Ta", "Ta", "Ta", "Ta", "Ta", "Ta", "Ta", "Ta", "Ta", "Ta"], "positions_angstrom": [[-3.92, 4.39, 5.5], [-7.374, 8.434, 5.7], [-6.876, 6.312, 5.565], [-9.703, 2.736, 5.732], [-4.6, 6.423, 5.876], [-7.662, 2.129, 5.909], [-5.504, 1.663, 5.784], [-2.401, 6.682, 6.081], [-1.822, 4.477, 6.059], [-5.33, 8.624, 6.123], [-4.784, 3.307, 7.224], [-8.303, 0.817, 7.447], [-8.297, 7.821, 7.514], [-7.094, 3.423, 7.501], [-7.466, 5.655, 7.609], [-1.335, 1.385, 7.526], [-9.658, 5.267, 7.75], [-5.146, 5.54, 7.792], [-2.595, 3.245, 7.749], [-10.524, 7.386, 7.859], [-2.322, 0.101, 9.156], [-7.428, 2.013, 9.287], [-5.114, 2.201, 9.238], [-2.597, 6.333, 9.424], [-4.58, 0.002, 9.524], [-1.542, 4.313, 9.504], [-9.64, 2.306, 9.548], [-7.107, 6.431, 9.734], [-4.792, 6.62, 9.734], [-9.907, 8.563, 9.817], [-1.72, 1.218, 11.097], [-9.642, 5.394, 11.198], [-7.105, 3.055, 11.22], [-2.582, 3.374, 11.29], [-10.891, 7.281, 11.364], [-4.781, 2.96, 11.364], [-5.115, 5.175, 11.445], [-3.914, 0.801, 11.519], [-3.914, 7.835, 11.528], [-7.44, 5.26, 11.606], [-6.97, 0.012, 12.918], [-10.495, 4.178, 12.999], [-0.717, 1.929, 13.006], [-6.832, 6.792, 13.167], [-7.63, 2.168, 13.26], [-4.58, 6.481, 13.232], [-2.337, 6.153, 13.308], [-5.378, 2.402, 13.478], [-4.778, 0.136, 13.462], [-8.305, 4.32, 13.583], [-10.889, 7.702, 14.825], [-5.23, 5.132, 14.982], [-2.17, 3.522, 15.001], [-4.037, 7.778, 15.059], [-1.316, 1.356, 15.092], [-7.429, 5.684, 15.109], [-3.536, 0.935, 15.135], [-8.146, 1.259, 15.294], [-8.701, 7.538, 15.275], [-4.365, 3.088, 15.341], [-8.393, 4.458, 16.746], [-4.351, 6.308, 16.764], [-11.205, 6.444, 16.653], [-5.681, 2.04, 16.888], [-1.511, 4.267, 17.065], [-7.636, 8.671, 16.958], [-6.512, 6.71, 17.056], [-0.886, 2.125, 17.171], [-7.835, 2.33, 17.31], [-3.776, 4.233, 17.318], [-7.691, 5.633, 18.592], [-3.385, 1.267, 18.198], [-3.798, 7.209, 18.897], [-8.603, 7.763, 18.94], [-4.684, 2.898, 18.759], [-10.754, 7.345, 18.596], [-8.245, 0.835, 19.012], [-9.903, 5.27, 19.029], [-6.959, 3.55, 19.064], [-1.421, 0.743, 18.795], [-16.18, 12.978, 21.556], [-14.904, 8.741, 21.608], [-13.755, 11.276, 21.51], [-13.028, 13.878, 21.053], [-12.759, 6.953, 21.006], [-11.33, 9.559, 21.114], [-10.357, 12.096, 21.054], [-8.655, 7.817, 21.034], [-17.23, 10.441, 21.716], [-15.584, 6.043, 21.575], [-18.0, 12.554, 23.673], [-16.478, 8.209, 23.7], [-15.447, 10.878, 23.745], [-14.566, 13.503, 23.639], [-13.979, 6.542, 23.686], [-13.02, 9.124, 23.616], [-12.12, 11.717, 23.627], [-10.646, 7.394, 23.474], [-9.792, 9.941, 23.673], [-8.246, 5.666, 23.601], [-16.282, 13.011, 25.938], [-14.754, 8.69, 25.938], [-13.838, 11.283, 25.938], [-12.921, 13.875, 25.938], [-12.31, 6.962, 25.938], [-11.393, 9.554, 25.938], [-10.477, 12.147, 25.938], [-8.949, 7.826, 25.938], [-17.198, 10.418, 25.938], [-15.67, 6.098, 25.938], [-17.962, 12.579, 28.268], [-16.434, 8.258, 28.268], [-15.518, 10.851, 28.268], [-14.601, 13.443, 28.268], [-13.99, 6.53, 28.268], [-13.074, 9.122, 28.268], [-12.157, 11.715, 28.268], [-10.63, 7.394, 28.268], [-9.713, 9.986, 28.268], [-8.186, 5.666, 28.268]]}, "run_times": ["search of a film's placings with PET-MAD (120 atoms): 65 s on 16 vCPUs (Intel Xeon).", "r²SCAN+rVV10 relaxation of a slab, 5 runs (40 to 120 atoms): 61 to 679 s each on 16 vCPUs (AMD EPYC, Intel Xeon).", "r²SCAN+rVV10 levels of a slab (120 atoms): 93 s on 16 vCPUs (AMD EPYC)."]}